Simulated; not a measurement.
{"property": "XPS core-level shifts at a defect", "host": "zinc-blende GaSb", "formula": "GaSb", "space_group": "F-43m", "defect": "an interstitial H", "symbol": "H_i(+1)", "charge": 1, "series": ["Core-level shifts of the host's atoms around an interstitial guest in zinc-blende GaSb"], "method": "Every value is calculated by DFT, and not measured, in the plane-wave PAW program VASP 6.6.1. The cell has 216 sites, on a lattice from r²SCAN in our DFT code, with one mean-value k-point, a cutoff of 410 eV, a finer grid for the density than usual and the PAW files Ga_GW, H and Sb_d_GW. The Ga that gets a hole has Ga_d_GW instead, whose d shell is in the valence, both with the hole and without, but not in the relaxation or the table of atoms. The start is the lowest state of this charge in an earlier search of many sites, shapes and spins, in r²SCAN and HSE06. Its relaxation is in the meta-GGA r²SCAN, as a closed shell. That state's bonds, charges and core levels are used to choose at most three atoms, within 5.5 Å of the defect. On that structure, r²SCAN, the screened hybrid HSE06 and the GGA PBEsol give each one's binding energy as the difference of two total energies (ΔSCF), without and with a whole core hole. Its electron leaves the cell, the valence electrons relax, and the atoms and the other core electrons are held. The hole has no spin, and there is no spin–orbit coupling. Such an energy holds a constant of the PAW file, so only its shift is given, from a reference in the same supercell. Our own code aligns each cell with the perfect one by its far atoms' core levels, and takes out the potential of a charged defect's images, as Kumagai and Oba's point charges (Phys. Rev. B 89, 195205) in the crystal's calculated static permittivity. Bader charges are from critic2, with the smooth valence density summed in the whole density's basins, so they can differ from all-electron ones. The warm-ups start from neutral atoms' density, which in a charged cell draws a harmless warning from VASP's mixer (BRMIX).", "definitions": "A positive shift is to a higher binding energy. It's that between two peaks of one sample, with one Fermi level, in the limit of few defects. A defect that moves the Fermi level also moves all the peaks together, which isn't counted. A charged defect's own potential is counted, with no screening by free carriers or by a nearby defect of the other sign. The initial-state part is from the Kohn–Sham core level in the ground state, and the screening part is the rest, which is negative where the electrons screen the hole better than at the reference. The final state is the one that an SCF with a closed shell reached, and there are no satellites, widths or intensities. Few atoms lie beside a dilute defect, so a shift doesn't show that its peak could be seen. A small v is a vacancy.", "lab_check": "This method missed its lab check, whose mark was a mean miss of 25%. On 36 shifts of a host's atom with one or two known bonds changed, r²SCAN's mean miss was 0.63 eV, or 56% of the measured shifts' mean size (59% in HSE06 and 52% in PBEsol). Of the 34 that were measured at 0.3 eV or more, it gave 33 the right sign and 1 almost no shift, but it gave the smaller shift of Si–H in silicon the wrong sign. All are lines of O, C, Si, Ge or As, so no metal's line was checked, and none was measured at a lone defect in a bulk crystal. They are of the same bond at a surface, at an interface or in a film, where its strain, screening and charge differ. Our shift was too large in 13 of the 14 where our defect was charged (mostly O–H), and too small in 15 of the 22 where it was neutral. On 6 shifts between two forms of a guest, mostly in heavily doped or implanted samples, r²SCAN's mean miss was 2.55 eV (89%), with every sign right. Most of that miss is from two shifts in SiO₂ between forms of opposite charge, which it made about 2.5 times too large.", "known_error": "In our tests in r²SCAN, a cell about twice as large moved 35 shifts at 16 charged defects by a mean 0.02 eV (1.5% of their mean size) and at most 0.08, and 12 shifts at 6 neutral ones by a mean 0.04 eV (6%) and at most 0.15, at a deep defect in silicon. A cutoff of 600 eV with harder PAW files for the light elements moved 20 shifts by a mean 0.01 eV (0.7%). Like atoms' core levels in the perfect cells differ by up to 0.04 eV, and mostly by under 0.01, so a shift of under 0.1 eV means little. Searching 61 defects again, with three times the random moves, found a lower state at 7 of their 183 stable charges (4%).", "notes": ["H has no core level.", "With one k-point, atoms that should be alike beside a deep defect in silicon can differ in their places and shifts, and the most shifted of them is the one given. This host's narrow gap probably gives it the same error."], "lines": [{"line": "Sb 3d", "atom": "Sb2", "which": "a Sb that is bonded to H, and is on or near a site of its own, 1.8 Å from the nearest part of the defect", "neighbours_in_r²SCAN": "1 H at 1.76 Å and 3 Ga at 2.67 Å", "Bader_charge_in_r²SCAN_e": 0.07, "against": "the line of Sb in the perfect crystal", "note": "With the hole the lowest empty level lies only 0.16 eV in r²SCAN and 0.10 eV in PBEsol above the highest filled one, at this k-point, and the far atoms feel only part of the charge that they do of a hole in the perfect crystal (74% in PBEsol). So some charge may have fallen towards that hole, or another final state may lie close by, and this shift is less sure.", "shift_eV": {"r²SCAN": 0.8, "PBEsol": 0.69}, "no_value": {"HSE06": "A run crashed, or passed its limit of time or memory."}, "agreement_between_methods": "The two methods agree on the sign. They span 0.11 eV, or 15% of their mean size.", "parts_in_r²SCAN_eV": {"initial_state": 0.77, "screening": 0.03}, "alignment_and_images_included_in_r²SCAN_eV": 0.15, "reference_sites_in_r²SCAN": [{"neighbours": "4 Ga at 2.65 to 2.66 Å", "Bader_charge_e": -0.31}]}, {"line": "Ga 2p", "atom": "Ga3", "which": "the Ga whose bonds the defect changes most, or one of several such, which is on or near a site of its own, 1.8 Å from the nearest part of the defect", "neighbours_in_r²SCAN": "1 H at 1.81 Å and 3 Sb at 2.62 Å", "Bader_charge_in_r²SCAN_e": 0.38, "against": "the line of Ga in the perfect crystal", "note": "With the hole the lowest empty level lies only 0.20 eV in r²SCAN and 0.10 eV in PBEsol above the highest filled one, at this k-point. So some charge may have fallen towards that hole, or another final state may lie close by, and this shift is less sure.", "shift_eV": {"r²SCAN": 0.58, "HSE06": 0.63, "PBEsol": 0.51}, "agreement_between_methods": "The three methods agree on the sign. They span 0.12 eV, or 21% of their mean size.", "parts_in_r²SCAN_eV": {"initial_state": 0.58, "screening": 0.0}, "alignment_and_images_included_in_r²SCAN_eV": 0.15, "reference_sites_in_r²SCAN": [{"neighbours": "4 Sb at 2.65 Å", "Bader_charge_e": 0.31}]}], "structure_in_r²SCAN": {"shape": "One H lies between the sites, with 1 Sb at 1.76 Å and 1 Ga at 1.81 Å. Of the host's other atoms, these have drawn apart: Ga–Sb from 2.66 to 3.57 Å.", "largest_force_eV_per_Å": 0.03, "triplet_above_the_closed_shell_at_this_structure_and_k_point_eV": 0.83, "nearest_and_most_shifted_atoms": {"columns": "atom, x, y and z (Å from the defect's middle), Bader charge (e), and initial-state shift (eV; Ga 2p and Sb 3d) from its own site in the perfect crystal, or for one of the defect's own atoms from its reference. The initial-state shifts of Ga are rough here, with the d shell frozen, which has moved them by up to 0.6 eV, or more than their size", "rows": ["H1 0.000 0.000 0.000 -0.36 –", "Sb2 1.024 1.000 1.029 +0.07 +0.77", "Ga3 -1.041 -1.058 -1.036 +0.38 +0.51", "Sb4 -2.350 0.794 -2.343 -0.31 +0.28", "Sb5 0.811 -2.367 -2.339 -0.31 +0.27", "Sb6 -2.345 -2.366 0.817 -0.31 +0.27", "Ga7 2.397 2.378 -0.799 +0.30 +0.25", "Ga8 -0.805 2.377 2.403 +0.30 +0.25", "Ga9 2.396 -0.832 2.401 +0.30 +0.25", "Ga10 -0.737 2.298 -3.839 +0.32 +0.22", "Sb11 0.770 3.839 -2.287 -0.30 +0.21", "Sb12 -2.293 3.839 0.775 -0.30 +0.21", "Ga13 -3.845 2.298 -0.731 +0.32 +0.22", "Ga14 2.317 -0.757 -3.837 +0.32 +0.22", "Sb15 3.858 0.751 -2.286 -0.30 +0.21", "Ga16 -3.843 -0.757 2.322 +0.32 +0.22"]}, "primitive_cell_Å": ["3.0663 -3.0663 0.0000", "-3.0662 0.0000 -3.0659", "3.0663 3.0663 0.0000"], "supercell_matrix": [[3, 6, 3], [3, 0, 3], [3, 0, -3]], "nearest_image_Å": 18.4}, "run_times": ["r²SCAN relaxation in VASP, with core levels and a triplet's single point (217 atoms): 6,292 s on 16 vCPUs (AMD EPYC).", "r²SCAN relaxation of the perfect cell in VASP, with core levels (216 atoms): 5,455 s on 16 vCPUs (Intel Xeon).", "r²SCAN single point in VASP, and its Bader charges in critic2, 2 runs (216 to 217 atoms): 3,092 to 4,642 s each on 16 vCPUs (AMD EPYC).", "r²SCAN single points without a core hole and with each, in VASP, from a semilocal warm-up, 4 runs (216 to 217 atoms): 3,869 to 5,727 s each on 16 vCPUs (AMD EPYC, Intel Xeon).", "HSE06 single point without a core hole, in VASP, from a semilocal warm-up, 4 runs (216 to 217 atoms): 12,891 to 18,992 s each on 16 vCPUs (AMD EPYC, Intel Xeon).", "HSE06 single point in VASP, with no result as it passed its time limit: 25,204 s on 16 vCPUs (AMD EPYC).", "HSE06 single point with a core hole, in VASP, from a semilocal warm-up, 3 runs (216 to 217 atoms): 13,240 to 19,507 s each on 16 vCPUs (AMD EPYC, Intel Xeon).", "PBEsol single points without a core hole and with each, in VASP, from a semilocal warm-up, 4 runs (216 to 217 atoms): 2,411 to 4,369 s each on 16 vCPUs (AMD EPYC, Intel Xeon).", "PBEsol single point without a core hole, in VASP, from a semilocal warm-up (216 atoms): 2,911 s on 16 vCPUs (AMD EPYC)."]}